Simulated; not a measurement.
{"formula": "Sn0.233Y0.767Te", "space_group": "Fm-3m", "property": "random alloy", "of": {"alloy": "Sn1-xYxTe", "x": 0.767}, "method": {"name": "r²SCAN+rVV10 on a special quasirandom cell of 60 atoms, at 0 K and without the entropy of mixing", "program": "The DFT code, and icet 4.0 for the arrangement", "known_error": "We have no test on such alloys, and in our tests on eight alloys of two metals, the mixing energy missed the measured or fitted one by 17 meV per atom on average, and by 48 in Cu–Au."}, "notes": ["Neither end member was found to have moments, and the cell was calculated without spin.", "The distances are means over each shared site's 6 nearest atoms in the structure that is given, and leave out any bond that the cell has formed since.", "Our list of phases has no other structure of this formula, so none was compared."], "caution": "Some of these results are doubtful; see the notes after them.", "values": {"mixing_energy_meV_per_atom": -16.9, "interaction_parameter_eV_per_shared_site": -0.189, "formation_energy_eV_per_atom": -1.266, "density_g_per_cm3": 6.05, "volume_Å3_per_atom": 30.66, "volume_above_vegards_law_percent": 3.8, "mean_lengths_of_the_given_structures_bonds_Å": {"Sn–Te": 3.42, "Y–Te": 3.13}}, "structure": {"cell": {"a": 6.26}, "sites": [[{"Sn": 0.233, "Y": 0.767}, "4a", 0, 0, 0], ["Te", "4b", 0.5, 0.5, 0.5]], "relaxed_in": "r²SCAN+rVV10", "starting_structure": "one between the relaxed SnTe and YTe, both begun in the structure of SnTe, which is a measured one from the Crystallography Open Database"}, "ground_state": {"method": "r²SCAN+rVV10", "program": "dft", "energy_above_hull_meV_per_atom": 242}, "notes_on_the_results": {"notes": ["The cell didn't keep the structure that is given, since its atoms moved up to 1.5 Å from their sites, so its values are those of a distorted form.", "By a learned potential, YTe would distort in this structure and gain 7 meV per atom. Its energy and volume leave that out, while the alloy's cell was free to distort, so the mixing energy may be too low, and the departure from Vegard's law may be the distortion's.", "Among measured and predicted phases the hull is of Y2Te3 (Fddd), Y2Sn5 (Pmmn) and YSn2 (Cmcm), and lies 259 meV per atom below the end members in this structure, from which the mixing energy is taken.", "The mixing energy takes the end members on the cell's own k-points, and would be −16.3 meV per atom with them on their usual meshes. In our tests on small cells of metals, the k-points left errors of up to 4 meV per atom in the mixing energy.", "Two Sn atoms in the cell lie only 2.92 Å apart, against 3.80 for the nearest two of Y, so its values may be those of bonded pairs.", "The structure is the supercell's average, in SnTe's symmetry, and the atoms lie up to 1.50 Å from its sites. A learned potential took the relaxation's first steps, and DFT finished it.", "The formation energy is relative to grey Sn, hcp Y (ferromagnetic in r²SCAN+rVV10, unlike the real metal; the moments lower it by about 40 meV per atom) and trigonal Te."]}, "run_times": {"this_property": ["r²SCAN+rVV10 single point, 9 runs (2 atoms): from 4 s (5×5×5 k-mesh, spin-polarised) to 16 s (1,920 k-points) on 4 vCPUs (AMD EPYC), summing to 67 s.", "r²SCAN+rVV10 single point (60 atoms, 4×4×4 k-mesh): 3.7 min on 16 vCPUs (AMD EPYC).", "r²SCAN+rVV10 relaxation, 5 runs (2 atoms): from 5 s (7×7×7 k-mesh, 4 steps) to 11 s (15×15×15 k-mesh, 3 steps) on 4 vCPUs (AMD EPYC), summing to 37 s.", "r²SCAN+rVV10 relaxation (60 atoms, 3×3×3 k-mesh, 5 steps): 4.5 min on 16 vCPUs (AMD EPYC).", "r²SCAN+rVV10 single point with band energies, 4 runs (2 atoms): from 4 s (7×7×7 k-mesh, bands at 11 k-points) to 7 s (7×7×7 k-mesh, bands at 377 k-points) on 4 vCPUs (AMD EPYC), summing to 22 s.", "r²SCAN+rVV10 single point with density of states (2 atoms, 13×13×13 k-mesh): 5 s on 4 vCPUs (AMD EPYC).", "r²SCAN+rVV10+SOC single point with density of states (2 atoms, 13×13×13 k-mesh): 10 s on 16 vCPUs (AMD EPYC).", "r²SCAN+rVV10+SOC single point with band energies (2 atoms, 13×13×13 k-mesh, bands at 9 k-points): 10 s on 4 vCPUs (AMD EPYC).", "r²SCAN+rVV10+SOC single point with band energies (2 atoms, 13×13×13 k-mesh, with a search for the band edges over many further k-points): 6 s on 16 vCPUs (AMD EPYC).", "The learned potential PET-MAD, first guess at the structure, which DFT may not use (2 atoms): 10 s on 4 vCPUs (Intel Xeon).", "The learned potential PET-MAD, relaxations of the shaken end members, with the choice of their supercell (60 atoms): 88 s on 4 vCPUs (Intel Xeon).", "icet and the learned potential PET-MAD, search for a special quasirandom structure, and its relaxation to start DFT from (60 atoms): 61 s on 4 vCPUs (Intel Xeon).", "r²SCAN+rVV10 relaxation, unconverged (60 atoms, 3×3×3 k-mesh, 6 steps): 6.5 min on 16 vCPUs (AMD EPYC).", "Together these used 4.3 vCPU-hours.", "Of these, the runs added for a random alloy's supercell (methods run: r²SCAN+rVV10, a learned potential) used 4.2 vCPU-hours.", "A calculation may also rest on runs that weren't added for it.", "Its runs, timed or not, include those on its pure end members."]}}